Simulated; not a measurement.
{"material": "amorphous SiO₂/largely crystalline HfO₂ with an oxide layer of 75% In and 25% Ho", "family": "dipole layers between amorphous silica and largely crystalline hafnia", "design": {"dopant": "Ho", "codopant": "In", "share": 75}, "added_cations_1e14_per_cm2": {"Ho": 1.81, "In": 5.44}, "method": "Learned potentials made this structure. NEP89 quenched the two films, and PET-MAD relaxed them, and then, with every mass set to 25 u, melted the middle of the stack at 5000 K, held it at 3200 K for 4.5 ps, cooled it to 1400 K in 9 ps and then to 100 K, and relaxed it. r²SCAN in our DFT code at 500 eV (PAW, Γ point, dipole correction) then relaxed it for up to 12 steps, towards 0.12 eV/Å. Atoms tagged 0 stayed where the potentials put them, and those tagged 2 moved as one body. The undoped stacks' and crystalline oxides' values were calculated beforehand in our DFT code, with the same PAW files. A threshold shift is the vacuum step of a blank, which is the same stack with a layer of HfO₂, less this stack's. The learned potential is poor for open 4f shells, so it melted Y in place of Ho, and only the DFT relaxation tells the two apart. There Ho is trivalent, with its 4f electrons held in the core, so their levels are left out of the gap.", "check_against_measurements": "This method missed its check: for six elements, differences between mean shifts were 0.32 V off, where 0.25 was allowed and predicting no change gives 0.44. That supports a large change's direction, and not its size. The other quantities are unchecked. No measured shift was compared for Ho. No measured shift was compared for In.", "limits": "There is no silicon channel, gate metal or fixed charge, and the layer was put at the interface by hand. The potentials have no explicit long-range electrostatics. PET-MAD's energies favour large dipoles more than r²SCAN's do, so it probably exaggerates differences between layers. The slab's free faces can set its gap. The melt's height is fixed by an assumed volume for each oxide, which the added thickness mostly repeats.", "note": "This is one small glass. Its step scatters from glass to glass by 0.6 to 1.2 V, depending on the layer, so only the mean of many is a prediction. A state's shares are as our DFT code divides it among the atoms, and another division would give other shares.", "caution": "Some of these results are doubtful; see the notes after them.", "zero_of_the_shifts": "The blank only adds HfO₂ to HfO₂, which should shift nothing, yet its vacuum step lies 0.26 ± 0.05 V from that of the stack with no layer, for an unknown cause. So the zero of these shifts is unsure by about that much, and those from the blank were mostly more negative than the measured ones. This layer's mean shift is negative from the blank and positive from the stack with no layer, so the calculation doesn't show which way it moves a threshold.", "threshold_shift_of_all_cells_V": {"mean": -0.193, "standard_error": 0.067, "cells": 126, "mean_from_the_stack_with_no_layer": 0.059}, "r2SCAN": {"vacuum_step_hafnia_less_silica_eV": -1.595, "slab_gap_eV": 3.072, "highest_filled_state_shares": {"O": 0.95, "Si": 0.0, "Hf": 0.04, "In": 0.0, "Ho": 0.0}, "lowest_empty_state_shares": {"O": 0.54, "Si": 0.03, "Hf": 0.03, "In": 0.38, "Ho": 0.02}, "threshold_shift_V": 0.589, "largest_force_left_eV_per_angstrom": 0.106, "dopants": {"Ho": {"effective_coordination_number": 4.59, "oxygen_bond_angstrom": 2.184, "share_of_its_oxygens_on_Si": 0.6, "share_of_its_oxygens_on_Hf": 0.1}, "In": {"effective_coordination_number": 4.52, "oxygen_bond_angstrom": 2.108, "share_of_its_oxygens_on_Si": 0.39, "share_of_its_oxygens_on_Hf": 0.48}}, "Si_O_Si_bridges": 38, "oxygens_on_one_Si": 20, "O_O_bonds": 0}, "structure_from_the_learned_potentials": {"cell_angstrom": [10.5, 10.5, 29.0], "elements": "O Si O Si O O O O O O Si O Si O O O O Si O Si O O O Si O O Si O O O O Si Si Si O O Si O Si O O O O O O O Si Si Si O Si O Si Si O Si O O O O Si O Si Si O O O O O O Si O O Hf O O Hf Hf Hf Hf O Hf O O Hf O Hf Hf Hf Hf O Hf O O O Hf O O Hf Hf O O O O O O O O O O O Hf Hf O O O O O Hf O Hf Hf O Hf Hf O O O Hf O O O O O O O Hf O O O O O O O In In O O O In Ho In O O In In O O Ho O O O O O", "tags": "01110011101001001010010001100110000011100011000111010000011110111111101121121222211212222111122112211222212212121121222121121112222112111112121111111111111111111111", "positions_angstrom": [[3.092, 1.121, 7.599], [6.555, 1.386, 19.118], [5.083, 6.063, 10.036], [8.083, 9.998, 10.728], [2.183, 6.984, 5.807], [3.866, 6.94, 7.848], [1.95, 10.241, 9.543], [0.157, 6.83, 10.603], [1.779, 1.217, 12.383], [9.058, 6.115, 8.517], [9.563, 9.68, 16.446], [5.565, 9.463, 7.44], [1.804, 0.98, 8.564], [1.836, 2.439, 9.344], [3.583, 2.873, 5.785], [0.832, 9.074, 6.446], [8.281, 1.062, 10.178], [8.568, 6.41, 7.006], [1.084, 9.087, 13.007], [7.041, 9.083, 8.002], [3.903, 4.361, 8.082], [7.798, 1.762, 20.122], [1.005, 6.893, 8.119], [4.42, 4.039, 6.567], [9.868, 6.897, 6.117], [6.049, 9.648, 14.678], [5.301, 1.8, 11.195], [9.535, 0.22, 5.438], [8.294, 2.97, 8.067], [7.893, 2.078, 15.07], [9.05, 7.418, 14.384], [8.001, 0.454, 5.971], [0.483, 0.132, 6.173], [3.167, 1.306, 5.994], [6.786, 10.088, 5.233], [8.024, 4.979, 6.384], [3.073, 5.09, 13.642], [7.303, 9.768, 12.167], [7.888, 4.567, 12.116], [7.524, 7.674, 7.248], [7.779, 2.079, 5.792], [0.487, 0.898, 7.619], [7.263, 9.108, 9.61], [0.313, 4.534, 9.222], [7.997, 10.326, 7.5], [5.934, 3.531, 6.774], [3.774, 6.914, 6.204], [7.783, 2.558, 9.668], [2.522, 2.641, 12.196], [9.543, 9.407, 11.08], [7.532, 3.424, 6.716], [6.862, 5.798, 11.835], [3.947, 5.738, 8.955], [5.308, 9.598, 5.843], [4.627, 8.132, 5.492], [0.841, 7.464, 6.595], [4.285, 0.281, 5.426], [6.158, 2.51, 9.996], [4.838, 0.32, 10.888], [5.284, 2.361, 15.037], [6.653, 2.429, 14.078], [4.343, 5.45, 5.74], [0.023, 6.142, 9.179], [5.295, 6.268, 11.649], [8.25, 3.678, 10.779], [1.566, 5.758, 13.534], [1.437, 3.651, 11.5], [2.665, 5.24, 9.884], [6.076, 1.62, 12.713], [1.712, 0.873, 5.361], [1.638, 3.956, 9.884], [9.347, 5.071, 12.67], [3.796, 3.155, 21.76], [9.405, 6.713, 16.325], [2.765, 1.429, 20.061], [8.996, 8.402, 23.715], [1.517, 8.196, 18.274], [10.293, 3.15, 23.343], [2.382, 8.403, 22.242], [5.045, 3.151, 23.345], [6.517, 10.151, 21.953], [4.567, 3.855, 16.162], [2.814, 6.609, 18.15], [9.046, 6.65, 21.757], [9.251, 10.346, 19.587], [8.996, 1.404, 23.715], [10.293, 6.65, 23.343], [10.294, 10.15, 23.344], [7.63, 1.401, 22.239], [4.05, 3.009, 19.67], [2.548, 8.386, 20.1], [3.73, 10.105, 19.548], [5.88, 2.673, 18.321], [9.045, 10.15, 21.758], [3.747, 8.404, 23.718], [6.76, 4.803, 18.392], [10.325, 8.581, 19.384], [3.747, 4.908, 23.719], [2.381, 4.904, 22.243], [4.172, 6.567, 19.654], [7.986, 4.966, 20.094], [0.938, 4.901, 23.765], [3.747, 1.404, 23.718], [8.997, 4.902, 23.716], [1.268, 6.653, 21.954], [8.242, 8.708, 16.701], [9.047, 3.151, 21.757], [6.19, 8.4, 23.763], [2.78, 4.773, 20.117], [6.518, 3.15, 21.954], [0.022, 4.946, 19.939], [5.044, 10.15, 23.344], [9.523, 3.196, 19.648], [7.872, 8.296, 19.997], [6.189, 1.401, 23.766], [9.695, 4.725, 15.687], [1.268, 3.151, 21.956], [1.268, 10.153, 21.955], [7.631, 4.901, 22.24], [7.34, 0.039, 18.585], [2.38, 1.402, 22.244], [9.355, 6.58, 19.641], [10.324, 1.377, 19.934], [7.63, 8.402, 22.24], [6.559, 8.492, 18.452], [8.196, 6.379, 17.908], [3.245, 10.461, 14.471], [3.796, 10.152, 21.76], [5.044, 6.65, 23.343], [6.517, 6.65, 21.953], [3.797, 6.654, 21.759], [0.306, 3.187, 17.873], [5.248, 4.761, 19.76], [0.939, 8.401, 23.767], [5.097, 8.49, 19.864], [0.348, 2.261, 14.862], [9.453, 2.708, 16.408], [6.204, 4.718, 16.478], [3.362, 3.543, 17.757], [0.939, 1.4, 23.767], [9.616, 10.23, 14.901], [6.189, 4.9, 23.765], [5.059, 7.75, 12.138], [5.215, 1.089, 19.971], [0.963, 10.047, 11.209], [7.942, 9.178, 14.088], [0.239, 6.422, 17.86], [3.953, 2.696, 11.471], [5.697, 6.689, 18.237], [0.233, 4.081, 13.867], [0.003, 7.178, 12.634], [1.188, 0.32, 14.274], [7.118, 3.799, 13.33], [0.25, 8.536, 16.526], [4.574, 10.396, 15.942], [1.584, 4.766, 18.367], [2.514, 9.837, 17.909], [9.681, 0.456, 17.429], [4.999, 9.74, 12.702], [8.304, 3.351, 17.974], [5.089, 9.87, 17.776], [2.674, 3.443, 13.631], [3.654, 5.251, 15.126], [4.178, 5.377, 12.506]]}, "structure_after_r2SCAN": {"cell_angstrom": [10.5, 10.5, 29.0], "elements": "O Si O Si O O O O O O Si O Si O O O O Si O Si O O O Si O O Si O O O O Si Si Si O O Si O Si O O O O O O O Si Si Si O Si O Si Si O Si O O O O Si O Si Si O O O O O O Si O O Hf O O Hf Hf Hf Hf O Hf O O Hf O Hf Hf Hf Hf O Hf O O O Hf O O Hf Hf O O O O O O O O O O O Hf Hf O O O O O Hf O Hf Hf O Hf Hf O O O Hf O O O O O O O Hf O O O O O O O In In O O O In Ho In O O In In O O Ho O O O O O", "tags": "01110011101001001010010001100110000011100011000111010000011110111111101121121222211212222111122112211222212212121121222121121112222112111112121111111111111111111111", "positions_angstrom": [[3.092, 1.121, 7.599], [7.031, 1.585, 18.81], [5.158, 6.051, 9.944], [8.136, 9.984, 10.7], [2.183, 6.984, 5.807], [3.866, 6.94, 7.848], [2.019, 10.193, 9.453], [0.19, 6.95, 10.542], [1.924, 1.138, 12.211], [9.058, 6.115, 8.517], [9.938, 9.774, 16.154], [5.565, 9.463, 7.44], [1.804, 0.98, 8.564], [1.812, 2.438, 9.338], [3.583, 2.873, 5.785], [0.832, 9.074, 6.446], [8.336, 1.035, 10.137], [8.568, 6.41, 7.006], [1.339, 8.971, 12.872], [7.041, 9.083, 8.002], [3.903, 4.361, 8.082], [8.263, 2.005, 19.814], [1.005, 6.893, 8.119], [4.42, 4.039, 6.567], [9.868, 6.897, 6.117], [6.193, 9.582, 14.621], [5.413, 1.751, 11.098], [9.535, 0.22, 5.438], [8.294, 2.97, 8.067], [8.219, 2.112, 14.816], [9.275, 7.462, 14.216], [8.001, 0.454, 5.971], [0.483, 0.132, 6.173], [3.167, 1.306, 5.994], [6.786, 10.088, 5.233], [8.024, 4.979, 6.384], [3.288, 5.016, 13.497], [7.346, 9.758, 12.123], [8.01, 4.598, 12.009], [7.524, 7.674, 7.248], [7.779, 2.079, 5.792], [0.487, 0.898, 7.619], [7.315, 9.081, 9.595], [0.313, 4.565, 9.301], [7.997, 10.326, 7.5], [5.934, 3.531, 6.774], [3.774, 6.914, 6.204], [7.837, 2.521, 9.627], [2.683, 2.551, 12.098], [9.596, 9.436, 11.105], [7.532, 3.424, 6.716], [7.016, 5.834, 11.677], [3.947, 5.738, 8.955], [5.308, 9.598, 5.843], [4.627, 8.132, 5.492], [0.841, 7.464, 6.595], [4.285, 0.281, 5.426], [6.219, 2.473, 9.88], [4.971, 0.258, 10.85], [5.594, 2.342, 14.937], [6.909, 2.437, 13.915], [4.343, 5.45, 5.74], [0.019, 6.168, 9.177], [5.436, 6.249, 11.542], [8.326, 3.619, 10.738], [1.794, 5.7, 13.362], [1.519, 3.587, 11.506], [2.687, 5.239, 9.909], [6.254, 1.671, 12.572], [1.712, 0.873, 5.361], [1.657, 3.956, 9.884], [9.49, 5.086, 12.502], [4.29, 3.366, 21.431], [9.876, 6.711, 16.023], [3.253, 1.615, 19.724], [9.491, 8.613, 23.386], [2.03, 8.367, 17.892], [10.788, 3.361, 23.014], [2.876, 8.614, 21.913], [5.54, 3.362, 23.016], [7.011, 10.362, 21.624], [4.964, 3.935, 15.942], [3.348, 6.814, 17.822], [9.54, 6.861, 21.428], [9.753, 10.5, 19.271], [9.49, 1.615, 23.386], [10.787, 6.861, 23.014], [10.789, 10.361, 23.015], [8.125, 1.612, 21.91], [4.551, 3.196, 19.378], [2.993, 8.652, 19.734], [4.234, 10.32, 19.247], [6.313, 2.856, 18.017], [9.54, 10.361, 21.429], [4.242, 8.615, 23.389], [7.235, 4.972, 18.072], [10.831, 8.744, 19.016], [4.241, 5.118, 23.39], [2.875, 5.115, 21.914], [4.687, 6.763, 19.331], [8.463, 5.164, 19.788], [1.432, 5.112, 23.436], [4.241, 1.615, 23.388], [9.491, 5.114, 23.387], [1.762, 6.864, 21.625], [8.642, 8.834, 16.532], [9.541, 3.362, 21.428], [6.684, 8.611, 23.434], [3.263, 4.989, 19.794], [7.013, 3.361, 21.625], [0.502, 5.133, 19.6], [5.539, 10.361, 23.015], [9.985, 3.37, 19.336], [8.376, 8.507, 19.667], [6.683, 1.612, 23.437], [10.093, 4.776, 15.403], [1.762, 3.362, 21.627], [1.762, 10.364, 21.626], [8.126, 5.112, 21.91], [7.867, 0.26, 18.306], [2.874, 1.613, 21.914], [9.852, 6.757, 19.33], [10.798, 1.553, 19.6], [8.125, 8.612, 21.911], [7.013, 8.764, 18.167], [8.746, 6.41, 17.597], [3.48, 10.486, 14.25], [4.29, 10.363, 21.43], [5.538, 6.861, 23.014], [7.011, 6.862, 21.624], [4.291, 6.865, 21.43], [0.744, 3.324, 17.557], [5.729, 4.959, 19.441], [1.433, 8.612, 23.438], [5.56, 8.696, 19.586], [0.632, 2.241, 14.602], [9.862, 2.734, 16.158], [6.556, 4.9, 16.202], [3.764, 3.657, 17.515], [1.433, 1.611, 23.438], [9.838, 10.262, 14.598], [6.683, 5.111, 23.436], [5.128, 7.703, 12.069], [5.728, 1.303, 19.732], [1.051, 9.899, 11.099], [8.09, 9.186, 13.987], [0.799, 6.592, 17.498], [4.048, 2.642, 11.283], [6.265, 6.913, 17.977], [0.428, 4.004, 13.522], [0.229, 7.118, 12.576], [1.43, 0.238, 14.089], [7.232, 3.883, 13.246], [0.702, 8.719, 16.172], [4.704, 10.457, 15.822], [2.057, 4.916, 18.048], [3.11, 9.968, 17.42], [10.146, 0.589, 17.084], [5.1, 9.679, 12.653], [8.733, 3.482, 17.681], [5.614, 10.234, 17.593], [2.934, 3.368, 13.506], [3.884, 5.252, 14.964], [4.398, 5.264, 12.365]]}, "notes_on_the_results": {"known_limit": "Where our DFT code holds a lanthanide's 4f shell in the core, it uses pslibrary's PAW files with an added f projector. That projector was set by agreement with VASP, so a repeat in VASP isn't wholly independent. "}, "run_times": ["melt and quench of 2 cells with the learned potential PET-MAD, 64 runs (164 atoms): 1,989 to 6,169 s each on 4 vCPUs (AMD EPYC, Intel Xeon).", "r²SCAN relaxation in our DFT code, 128 runs (164 atoms): 141 to 1,187 s each on 16 vCPUs (AMD EPYC, Intel Xeon).", "HSE06 single point in our DFT code, 4 runs (164 atoms): 423 to 1,317 s each on 16 vCPUs (AMD EPYC, Intel Xeon)."]}